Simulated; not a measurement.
{"formula": "CaEu2Te3", "space_group": "P-3m1", "property": "magnetic ground state among collinear orders", "method": {"name": "r²SCAN+rVV10", "program": "dft", "known_error": "On compounds whose moments are Eu's in our tests, it told rightly whether a magnet has a net moment or is an antiferromagnet in 40 of 65, gave a net moment to 25 of the 51 antiferromagnets, and gave moments to all 6 that have no magnetic order. Its competing phases and elements may have used any of our builds. Put on one zero, their energies agreed within 0.13 meV per atom in nine of ten, but about one magnetic run in fifty ended in another state."}, "notes": ["The moments are spins alone, and a site's is that within a sphere whose radius is about 0.4 of its atom's shortest bond.", "A label such as Te1 counts that element's sites, in the structure's order.", "The values with spin–orbit coupling rest on a further run, with no atom moved and the spins started along c. All the others leave it out.", "The polarisation is averaged over about 0.1 eV.", "r²SCAN can make the volume of a compound of divalent Eu 5% too small."], "caution": "Some of these results are doubtful; see the notes after them.", "structure": {"cell": {"a": 4.567, "c": 11.189}, "sites": [["Ca", "1a", 0, 0, 0], ["Eu", "2d", "1/3", "2/3", 0.3306], ["Te", "1b", 0, 0, 0.5], ["Te", "2d", "1/3", "2/3", 0.8398]], "relaxed_in": "r²SCAN+rVV10", "starting_structure": "a calculated one from the Open Quantum Materials Database"}, "values": {"magnetic_order": "ferromagnetic", "kind_of_order_is_decided_in_this_method": false, "net_moment_μB_per_formula_unit": 14.0, "magnetisation_T": 0.81, "site_moments_μB": {"Eu": 6.89, "Te1": -0.07, "Te2": -0.04}, "spin_polarisation_at_fermi_level_percent": 100, "whole_band_gap_of_the_insulating_spin_eV": 1.9, "with_spin_orbit": {"sizes_of_spin_moments_μB": {"Eu": 6.86}, "net_spin_moment_μB_per_formula_unit": 13.96}, "without_it_on_the_same_k_points": {"sizes_of_spin_moments_μB": {"Eu": 6.89}, "net_spin_moment_μB_per_formula_unit": 14.0}, "list_of_orders": [{"order": "parallel spins", "energy_meV_per_magnetic_atom": 0}, {"order": "spins opposed in none of the Eu–Eu pairs at 4.57 Å, none at 4.62 Å, none at 6.50 Å and all at 7.85 Å", "energy_meV_per_magnetic_atom": 2.0}, {"order": "spins opposed in none of the Eu–Eu pairs at 4.57 Å, all at 4.62 Å, all at 6.50 Å and all at 7.85 Å", "energy_meV_per_magnetic_atom": 6.3}, {"order": "spins opposed in none of the Eu–Eu pairs at 4.57 Å, all at 4.62 Å, all at 6.50 Å and none at 7.85 Å", "energy_meV_per_magnetic_atom": 6.7}]}, "ground_state": {"method": "r²SCAN+rVV10", "program": "dft", "energy_above_hull_meV_per_atom": 5}, "notes_on_the_results": {"notes": ["By their coarse meshes of k-points, the list's energies can be several meV off.", "The magnetic order is undecided, since the lowest states are too close to rank with confidence. One of them has opposed spins and no net moment, and the values are for another. The pairs that Te bridges at over 140° are Eu–Te–Eu at 6.50 Å (180°).", "This is the lowest state found from nine collinear starts. The list's distances and energies, per Eu, are from rougher runs with fewer k-points, on the structure relaxed from parallel spins. With the full k-points, and relaxed only where that promised a gain, the best other state lies 1.6 meV per Eu higher. The list leaves out further states, from +11.1 up.", "It is a half-metal, with its gap in the minority spin. r²SCAN puts europium's filled 4f states too high, which often closes a gap, and then makes its magnetic order and spin polarisation unreliable. In that functional the crystal's electrons nearly fill whole bands, so the real one may well be a semiconductor.", "Spin–orbit coupling takes the ground state's density of states at the Fermi level from 0.15 to 0.84 per eV per atom. So large a change may come from a sharp peak, and is then unreliable.", "r²SCAN+rVV10 can choose the wrong magnetic order in a metal."]}}